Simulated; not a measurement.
{"formula": "ZnGeN2", "space_group": "Pna2_1", "property": "relaxed structure and ground state", "method": {"name": "PBE", "program": "VASP 6.6.1", "in_general": "The crystal is relaxed with density functional theory in VASP, a plane-wave PAW code, using PBE, a GGA functional, with spin. DFT starts from a learned potential's guess (PET-MAD or PET-OMat) where that lies near the starting structure, and from the starting structure too where the guess goes far. A few collinear magnetic orders are tried wherever a moment survives, and the relaxation keeps the starting symmetry unless such an order lowers it. All this is at 0 K, for perfectly ordered crystals, without zero-point energy, spin–orbit coupling, a Hubbard U or long-range dispersion forces. VASP gives the energies, forces and stresses, and our own optimiser moves the atoms and the cell, with the stress corrected for the finite cutoff."}, "values": {"volume_Å3_per_atom": 11.74, "density_g_per_cm3": 5.87, "formation_energy_eV_per_atom": -0.166, "band_gap_eV": 1.66, "least_direct_gap_eV": 1.66, "magnetic_order": "none"}, "structure": {"cell": {"a": 5.51, "b": 6.494, "c": 5.249}, "sites": [["Zn", "4a", 0.0842, 0.1247, 0], ["Ge", "4a", 0.0764, 0.6255, 0.0006], ["N", "4a", 0.0662, 0.6104, 0.3596], ["N", "4a", 0.0979, 0.1399, 0.3925]], "relaxed_in": "PBE", "starting_structure": "a measured one from the Crystallography Open Database", "before_relaxation": {"space_group": "Pna2_1", "cell": {"a": 5.454, "b": 6.441, "c": 5.194}, "sites": [["Zn", "4a", 0.083, 0.12, 0], ["Ge", "4a", 0.083, 0.625, 0], ["N", "4a", 0.07, 0.615, 0.365], ["N", "4a", 0.095, 0.14, 0.385]]}}, "measured": ["Measured at an unlisted temperature: a = 5.454 Å, b = 6.441 Å and c = 5.194 Å (Wintenberger et al., Materials Research Bulletin 8, 1049, 1973; COD 1528213). The relaxed volume is 2.9% larger. In the measured cell, the relaxed fractional coordinates put every atom within 0.05 Å of its measured place."], "notes_on_the_results": {"notes": ["Relaxed ZnGeN₂: space group Pna2_1, 16 atoms in the primitive cell, 11.74 Å³ per atom, 5.87 g/cm³", "Neighbours: Zn has 4 N (1 at 2.05, 2 at 2.06 and 1 at 2.07 Å) [ZnN₄ tetrahedron, angles 107 to 114°]. Ge has 4 N (1 at 1.87, 1 at 1.88 and 2 at 1.89 Å) [GeN₄ tetrahedron]. N1 has 2 Ge at 1.87 and 1.89 Å and 2 Zn at 2.05 and 2.06 Å. N2 has 2 Ge at 1.88 and 1.89 Å and 2 Zn at 2.06 and 2.07 Å. The shortest Zn–Ge distance is 3.16 Å, Ge–Ge 3.19 Å and Zn–Zn 3.20 Å.", "Formation energy: −0.166 eV per atom, from hcp Zn (space group P6_3/mmc), Ge (space group Fd-3m) and N₂ molecules.", "Magnetism: no moments survive from a start with parallel spins.", "Band gap (PBE): 1.66 eV, direct, at Γ."]}, "run_times": {"this_calculation": ["VASP, PBE single point, 2 runs (16 atoms): 61 s (36 k-points, spin-polarised, light settings) and 79 s (120 k-points) on 32 vCPUs (AMD EPYC).", "The learned potential PET-OMat, finite-difference Hessian to precondition DFT's relaxation (16 atoms): 10 s on 4 vCPUs (Intel Xeon).", "VASP, PBE relaxation (16 atoms, 36 k-points, 3 steps): 49 s on 32 vCPUs (AMD EPYC).", "VASP, PBE single point with band energies (16 atoms, 48 k-points, bands at 67 k-points): 74 s on 32 vCPUs (AMD EPYC).", "Together these used 2.3 vCPU-hours."]}}